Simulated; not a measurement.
{"formula": "Nb2OTe4Cl10", "space_group": "P-1", "property": "spin–orbit splittings at the band edges", "method": {"name": "r²SCAN with spin–orbit coupling", "program": "dft", "known_error": "In our tests on 11 semiconductors with no atom heavier than tellurium, r²SCAN's split-off energies were typically 5% under the measured ones (in Carrier and Wei, arXiv:cond-mat/0403409), while its gaps are usually too narrow, and its spin splittings have had only one test against measurement (Sakano et al., arXiv:1205.3005)."}, "notes": ["The bands, and so the gap, were made self-consistent with spin–orbit coupling, with no atom moved.", "The crystal has an inversion, which with time reversal keeps every level twofold, so no band's spins are split.", "Coordinates of k are in the reciprocal axes of the conventional cell."], "caution": "The crystal's structure or ground state is in some doubt; see the notes after the results.", "values": {"r²SCAN_gap_without_the_coupling_eV": 1.1, "r²SCAN_gap_with_the_coupling_eV": 1.15, "valence_top_at": "zone-boundary point k = (0.5, 0.5, 0.5)", "conduction_bottom_at": "Γ", "valence_spin_splitting_meV": 0, "valence_spin_splitting_coefficient_α_eV_Å": 0, "conduction_spin_splitting_meV": 0, "conduction_spin_splitting_coefficient_α_eV_Å": 0}, "structure": {"cell": {"a": 6.454, "b": 8.559, "c": 8.922, "alpha": 80.17, "beta": 85.29, "gamma": 73.29}, "sites": [["Nb", "2i", 0.0103, 0.1455, 0.1336], ["O", "1a", 0, 0, 0], ["Te", "2i", 0.3176, 0.5954, 0.3298], ["Te", "2i", 0.4195, 0.3012, 0.5139], ["Cl", "2i", 0.0257, 0.3324, 0.311], ["Cl", "2i", 0.1225, 0.0193, 0.6601], ["Cl", "2i", 0.1587, 0.3046, 0.9398], ["Cl", "2i", 0.3438, 0.6971, 0.9207], ["Cl", "2i", 0.3704, 0.9814, 0.2033]], "relaxed_in": "r²SCAN+rVV10", "starting_structure": "a calculated one from the Materials Project"}, "ground_state": {"method": "r²SCAN+rVV10", "program": "dft", "energy_above_hull_meV_per_atom": 0, "magnetic_order": "none"}, "notes_on_the_results": {"notes": ["Without the coupling, neither edge is a threefold level that lies clear of the other bands, so no split-off energy is given.", "The remaining notes are on the crystal's structure and ground state.", "In our tests on crystals of molecules, so narrow a gap in r²SCAN+rVV10 was typically 25 to 40% narrower than HSE06's."]}, "run_times": {"this_property": ["r²SCAN single point (17 atoms, 24 k-points): 8 s on 4 vCPUs (Intel Xeon 6975P-C).", "r²SCAN single point (17 atoms, 96 k-points): 14 s on 16 vCPUs (AMD EPYC).", "r²SCAN single point with band energies, 2 runs (17 atoms, 24 k-points): 7 s (bands at 44 k-points) and 13 s (bands at 93 k-points) on 16 vCPUs (AMD EPYC).", "r²SCAN+SOC single point with band energies (17 atoms, 24 k-points, with a search for the band edges over many further k-points): 14 s on 16 vCPUs (AMD EPYC).", "Together these used 13 vCPU-minutes."]}}